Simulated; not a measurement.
{"material": "amorphous Hf₅₀Ba₂₄Si₁₈La₈ oxynitride with 42% N", "nominal_atomic_percent": {"Ba": 9.91, "Hf": 20.65, "La": 3.3, "N": 24.66, "O": 34.05, "Si": 7.43}, "how_its_cells_were_made": "The learned potential PET-MAD-S 1.6 cooled 6 melts of about 100 atoms (starting temperature 4300 to 4500 K) at 95 to 99 K/ps, with its pressure corrected to DFT's, to 45% of their starting temperature, and then to 300 K in a few ps. VASP, in r²SCAN+rVV10 without spin, then relaxed each glass's atoms and volume at 0 K. Springs kept the hot anions from pairing. So fast a quench leaves more disorder than a real glass has, and the composition may really crystallise or unmix.", "cell": "Number 2 of 6. One cell's values scatter about the glass's.", "atoms_in_the_cell": {"Ba": 10, "Hf": 20, "La": 4, "N": 24, "O": 34, "Si": 7}, "structure": {"method": "A learned potential's quench, last relaxed in r²SCAN+rVV10 by our DFT code.", "cubic_cell_side_angstrom": 11.515, "positions_angstrom": {"Ba": [[2.81, 11.35, 0.22], [9.87, 10.71, 6.42], [7.39, 10.59, 10.41], [5.26, 1.08, 8.61], [8.5, 10.83, 2.54], [3.33, 8.56, 4.35], [0.38, 0.55, 9.0], [2.65, 0.52, 5.92], [5.81, 5.06, 5.94], [11.38, 8.13, 4.26]], "Hf": [[5.18, 9.1, 1.25], [3.21, 4.05, 0.22], [0.35, 4.39, 9.76], [0.32, 3.01, 1.18], [8.9, 2.38, 7.73], [9.39, 8.37, 8.84], [0.35, 11.33, 3.05], [8.51, 4.76, 9.54], [0.87, 8.71, 7.88], [9.26, 1.72, 11.12], [6.36, 9.48, 6.87], [8.34, 6.99, 11.51], [5.86, 5.83, 1.51], [10.75, 9.58, 11.46], [2.07, 5.78, 6.49], [11.44, 6.11, 1.07], [6.39, 3.2, 11.18], [1.97, 5.03, 3.44], [2.59, 7.49, 0.81], [6.57, 7.99, 3.86]], "La": [[5.34, 1.34, 2.11], [8.24, 3.36, 2.73], [10.13, 5.63, 6.8], [5.34, 6.81, 9.79]], "N": [[5.93, 7.87, 5.74], [9.06, 8.77, 10.93], [5.31, 9.35, 8.6], [1.67, 6.77, 2.46], [6.46, 7.72, 0.37], [11.27, 9.49, 9.46], [9.57, 6.71, 1.67], [8.12, 6.74, 9.24], [9.88, 11.41, 0.06], [2.63, 3.44, 2.22], [1.06, 1.96, 4.37], [0.64, 5.09, 5.16], [9.72, 5.93, 4.39], [7.21, 5.99, 3.16], [7.24, 5.08, 11.39], [9.93, 3.25, 4.54], [10.53, 7.91, 7.2], [4.0, 5.92, 0.3], [10.27, 0.46, 4.11], [1.22, 1.22, 1.74], [11.49, 4.59, 2.57], [1.2, 4.67, 0.13], [7.44, 1.78, 0.81], [7.73, 2.78, 9.67]], "O": [[3.18, 9.19, 1.71], [9.86, 2.77, 1.28], [3.45, 1.08, 3.43], [8.57, 8.24, 3.67], [3.88, 2.78, 7.52], [6.05, 9.73, 2.96], [10.28, 5.47, 10.7], [5.37, 10.96, 0.59], [5.71, 3.82, 1.75], [3.18, 10.95, 9.28], [3.94, 8.76, 10.84], [11.34, 2.55, 10.68], [5.04, 4.16, 9.6], [8.05, 4.35, 7.46], [11.1, 9.78, 2.07], [1.78, 7.65, 6.17], [10.66, 1.71, 6.57], [6.72, 1.37, 4.11], [4.4, 2.29, 11.43], [8.07, 9.58, 7.97], [3.73, 5.41, 7.8], [1.49, 10.32, 4.23], [9.38, 0.92, 8.97], [0.96, 10.44, 7.05], [2.72, 8.32, 8.68], [2.47, 3.72, 9.61], [10.22, 3.82, 8.61], [0.8, 5.49, 8.11], [3.36, 5.49, 4.9], [7.53, 10.57, 5.32], [4.96, 7.36, 2.64], [0.75, 7.77, 0.1], [5.38, 11.38, 6.2], [7.45, 1.38, 6.68]], "Si": [[3.76, 9.41, 9.27], [10.89, 1.88, 4.88], [2.14, 1.98, 3.03], [8.81, 6.64, 3.18], [3.75, 3.98, 8.6], [6.76, 0.49, 5.48], [10.81, 4.64, 4.13]]}}, "density": {"method": "The volume that VASP's r²SCAN+rVV10 gave after the learned potential's quench.", "known_error": "It was 4% from the measured density (root mean square) in 45 oxide glasses and dense films.", "g_per_cm3": 7.15}, "thermal_conductivity": {"method": "Calculated by the harmonic theory of Allen and Feldman, in r²SCAN+rVV10 without spin, by our plane-wave PAW DFT code. That relaxed the cell's atoms again at its volume, to 0.003 eV/Å, and found its force constants by perturbation theory, at 500 eV and Γ. They were interpolated to 4×4×4 wavevectors, with the long-ranged forces of the Born charges. A mode's diffusivity sums its couplings to the others by the heat flux, and we gave that sum's delta function a Gaussian's standard deviation of 1 meV, which is four spacings of the lower half of the modes. The modes have Bose–Einstein statistics, and the structure is frozen at every temperature. Anharmonicity, the long free paths of sound waves, any electrons' heat and a film's interfaces are left out.", "known_error": "It usually reads low, and it failed its check on films. For about 55 bulk oxide glasses at room temperature, it gave a median 0.8 of the measured value, and 0.65 to 1.1 for eight in ten. About a quarter of those were measured as diffusivities, which we multiplied by our own heat capacities. For 19 oxide and nitride films the median was 0.8 too, but that range was 0.5 to 1.6, and it predicted the changes between one laboratory's films no better than assuming none. In–Zn and In–Ga–Zn oxides read 0.45 to 0.75, and no oxide of Hf or Zr could be checked. Other temperatures are nearly unchecked, and the cold values can be much lower still, as Si₃N₄'s was at 100 K.", "at_300_k_w_per_m_k": 0.551, "along_x_y_and_z_at_300_k_w_per_m_k": [0.575, 0.543, 0.535], "by_temperature_w_per_m_k": {"100 K": 0.314, "150 K": 0.404, "200 K": 0.469, "250 K": 0.517, "300 K": 0.551, "400 K": 0.595, "500 K": 0.619, "600 K": 0.634}}, "dielectric_response": {"method": "Perturbation theory in r²SCAN+rVV10 by our DFT code, on a shifted 2×2×2 mesh, with the ions' part from the harmonic modes at Γ. One soft mode can dominate that part in a cell.", "known_error": "These weren't themselves checked against measurements. In 356 oxide cells both constants were a median 2% above those of a method in VASP, whose static constant erred by about 25% against measured oxides. That one was 1.6 to 1.8 times too high for five of nine films with much La or Zr, and only 0.4 to 0.6 of the four highest measured constants, those of Nb₂O₅, SrTa₂O₆, LaLuO₃ and a bismuth borate.", "electronic_dielectric_constant": 4.64, "static_dielectric_constant": 18.8, "mean_born_charges_e": {"Ba": 2.81, "Hf": 4.28, "La": 4.1, "N": -2.94, "O": -2.41, "Si": 3.19}}, "run_times": ["r²SCAN+rVV10 relaxation, perturbation theory with a field and Allen–Feldman sums in our DFT code (99 atoms): 817 s on 16 vCPUs (AMD EPYC)."]}